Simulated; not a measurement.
{"formula": "ScHfAl2", "space_group": "Cmmm", "property": "relaxed structure and formation energy", "method": {"name": "r²SCAN", "program": "dft", "known_error": "On alloys and other crystals with few anions or none in our tests, it missed measured formation enthalpies by 0.05 eV per atom and volumes by 1.5% on average. Its competing phases and elements may have used any of our builds. Put on one zero, their energies agreed within 0.13 meV per atom in nine of ten, but about one magnetic run in fifty ended in another state."}, "notes": ["A learned potential took the relaxation's first steps, and DFT finished it. No distortion of lower symmetry was looked for, except any that an order of spins or orbitals brings, so the crystal may be unstable against one.", "The values with spin–orbit coupling rest on a further run, with no atom moved and the spins started along c. All the others leave it out.", "The hull is built from a list of measured and predicted phases of these elements, in the same method. Most of those were relaxed by a learned potential and then loosely by DFT, which in a few left the potential's cell as it was.", "In our tests the cohesive energies of 22 transition metals missed by 0.4 eV per atom on average, and a compound carries its elements' errors in proportion.", "The states at the Fermi level are averaged over about 0.1 eV.", "The formation energy is relative to hcp Sc (ferromagnetic in r²SCAN, unlike the real metal; the moments lower that metal by about 40 meV per Sc atom), hcp Hf and fcc Al.", "Our list of phases has no other structure of this formula, so none was compared."], "caution": "Some of these results are doubtful; see the notes after them.", "structure": {"cell": {"a": 6.089, "b": 8.321, "c": 2.986}, "sites": [["Sc", "2a", 0, 0, 0], ["Hf", "2b", 0.5, 0, 0], ["Al", "4f", 0.25, 0.25, 0.5]], "relaxed_in": "r²SCAN", "before_relaxation": {"source": "a calculated one from the Alexandria database", "space_group": "Cmmm", "cell": {"a": 6.099, "b": 8.254, "c": 3.025}, "sites": [["Sc", "2a", 0, 0, 0], ["Hf", "2b", 0.5, 0, 0], ["Al", "4f", 0.25, 0.25, 0.5]]}}, "values": {"formation_energy_eV_per_atom": -0.411, "energy_above_hull_meV_per_atom": 65, "cohesive_energy_eV_per_atom": 4.8, "band_gap_eV": 0.0, "states_at_fermi_level_per_eV_per_atom": 0.6, "unenhanced_sommerfeld_coefficient_mJ_per_K2_per_mol_of_atoms": 1.41, "density_g_per_cm3": 6.09, "volume_Å3_per_atom": 18.92, "magnetic_order": "antiferromagnetic", "kind_of_order_is_decided_in_this_method": true, "net_moment_μB_per_formula_unit": 0.0, "formation_energy_with_spin_orbit_eV_per_atom": -0.411, "band_gap_with_spin_orbit_eV": 0.0, "states_at_fermi_level_with_spin_orbit_per_eV_per_atom": 0.61, "dimensions_of_bonding": 3, "is_polar": false, "nearest_neighbours_Å": {"Hf–Al": 2.98, "Sc–Al": 2.98}, "neighbours": {"Sc": "8 Al at 2.98 Å, 2 Sc at 2.99 Å and 2 Hf at 3.04 Å [cuboctahedron]", "Hf": "8 Al at 2.98 Å, 2 Hf at 2.99 Å and 2 Sc at 3.04 Å [cuboctahedron]", "Al": "4 Sc at 2.98 Å, 4 Hf at 2.98 Å and 4 Al (2 at 2.99 and 2 at 3.04 Å) [cuboctahedron]"}, "lowest_mixture_of_other_formulas": [{"formula": "ScAl", "space_group": "Pbam", "share_of_atoms": 0.5, "formation_energy_eV_per_atom": -0.479, "structure_is_from": "OQMD"}, {"formula": "Hf6Al7", "space_group": "R-3m", "share_of_atoms": 0.325, "formation_energy_eV_per_atom": -0.489, "structure_is_from": "Alexandria"}, {"formula": "Hf4Al3", "space_group": "P6/mmm", "share_of_atoms": 0.175, "formation_energy_eV_per_atom": -0.446, "structure_is_from": "the Materials Project"}], "energy_above_that_mixture_meV_per_atom": 65}, "notes_on_the_results": {"notes": ["DFT often gives a metal weak moments that the real one lacks, so this one's may not be real."]}, "run_times": {"relaxation_and_ground_state": ["The learned potential PET-MAD, first guess at the structure, which DFT may not use (4 atoms): 13 s on 4 vCPUs (AMD EPYC).", "r²SCAN single point, 8 runs: from 7 s (4 atoms, 120 k-points, spin-polarised) to 28 s (8 atoms, 300 k-points, spin-polarised, light settings) on 4 vCPUs (AMD EPYC), summing to 2.0 min.", "r²SCAN single point, 3 runs (8 atoms, spin-polarised): from 9 s (320 k-points, light settings) to 14 s (1,440 k-points) on 16 vCPUs (AMD EPYC), summing to 37 s.", "r²SCAN relaxation, 4 runs (spin-polarised): from 12 s (4 atoms, 504 k-points, 5 steps) to 32 s (4 atoms, 2,880 k-points, 5 steps) on 16 vCPUs (AMD EPYC), summing to 98 s.", "r²SCAN single point with band energies (8 atoms, 1,440 k-points, bands at 260 k-points, spin-polarised): 23 s on 16 vCPUs (AMD EPYC).", "r²SCAN single point with density of states (8 atoms, 162 k-points, 1,296-point k-mesh for the density of states, spin-polarised): 11 s on 16 vCPUs (AMD EPYC).", "r²SCAN+SOC single point with density of states (8 atoms, 162 k-points, 1,296-point k-mesh for the density of states): 74 s on 16 vCPUs (AMD EPYC).", "Together these used 74 vCPU-minutes."]}}